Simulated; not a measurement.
{"formula": "Pb2Mo(PO4)(P2O7)", "space_group": "P2_1/c", "property": "magnetic ordering temperature, exchange couplings and magnons", "method": {"name": "r²SCAN+U (U = 2.7 eV on Mo) fit to collinear orders' energies, with a classical Monte Carlo", "program": "The DFT code and UppASD 6.0.2", "known_error": "On oxides and fluorides with a U it was mostly too low, and came within a quarter of the measured ordering temperature for 7 of 9 in our first test but only 1 of 11 in a second, where it gave 0.1 to 2 times the measured one, and it was far too high for a ferromagnetic iodide."}, "notes": ["The couplings are from the energies of collinear orders, with the relaxed crystal held. 14 runs were made, in cells of up to 136 atoms. The k-meshes have 6 to 12 points.", "The magnons are from linear spin-wave theory without anisotropy.", "The Curie–Weiss temperature is much rougher than an ordering temperature, and can have the wrong sign where couplings compete.", "A coupling's neighbours are the number of such pairs that an atom of its first site has, on average.", "With the same couplings, quantum spins S would have mean-field and Curie–Weiss temperatures (S + 1)/S times as large as these classical ones.", "With a U the couplings and magnons may still be too strong. Classical spins order too low, which can hide that in the temperature.", "The values leave out spin–orbit coupling.", "The remaining notes are on the crystal's structure and ground state.", "The gap in r²SCAN+U may be too narrow, but a U on Mo or W can also open a gap in a crystal that is really a metal.", "r²SCAN+U can choose the wrong magnetic order, or give one to a crystal that really has none."], "caution": "The crystal's structure or ground state is in some doubt; see the notes after the results.", "structure": {"cell": {"a": 6.584, "b": 7.077, "c": 20.091, "beta": 99.6}, "sites": [["Pb", "4e", 0.1697, 0.023, 0.2703], ["Pb", "4e", 0.1751, 0.1211, 0.5755], ["Mo", "4e", 0.4497, 0.6309, 0.6223], ["P", "4e", 0.0693, 0.1439, 0.9111], ["P", "4e", 0.3151, 0.6937, 0.4549], ["P", "4e", 0.3174, 0.5314, 0.2271], ["O", "4e", 0.0257, 0.1848, 0.4513], ["O", "4e", 0.13, 0.5526, 0.6256], ["O", "4e", 0.1741, 0.6715, 0.9113], ["O", "4e", 0.1797, 0.6789, 0.2522], ["O", "4e", 0.1814, 0.5057, 0.4656], ["O", "4e", 0.1869, 0.1441, 0.7037], ["O", "4e", 0.2227, 0.1809, 0.863], ["O", "4e", 0.3925, 0.7352, 0.026], ["O", "4e", 0.409, 0.6008, 0.1645], ["O", "4e", 0.4934, 0.516, 0.7194], ["O", "4e", 0.495, 0.6309, 0.4208]], "relaxed_in": "r²SCAN+U (U = 2.7 eV on Mo)", "starting_structure": "a measured one from the Crystallography Open Database"}, "values": {"neel_temperature_K": 5.4, "mean_field_temperature_K": 9.0, "curie_weiss_temperature_K": 0.93, "model_keeps_the_order": true, "magnon_bandwidth_meV": 2.3, "fastest_magnon_speed_km_per_s": 0.67, "slowest_magnon_speed_km_per_s": 0.31, "mean_spins_with_what_they_induce_μB": {"Mo": 3.0}, "chief_couplings": [{"pair": "Mo–Mo", "distance_Å": 5.4, "neighbours": 1, "spins": "opposed", "J_meV": -1.06}, {"pair": "Mo–Mo", "distance_Å": 6.18, "neighbours": 2, "spins": "parallel", "J_meV": 0.32}, {"pair": "Mo–Mo", "distance_Å": 6.58, "neighbours": 2, "spins": "parallel", "J_meV": 0.31}, {"pair": "Mo–Mo", "distance_Å": 7.08, "neighbours": 2, "spins": "parallel", "J_meV": 0.01}, {"pair": "Mo–Mo", "distance_Å": 7.28, "neighbours": 1, "spins": "opposed", "J_meV": 0.01}, {"pair": "Mo–Mo", "distance_Å": 7.28, "neighbours": 1, "spins": "opposed", "J_meV": 0.0}]}, "ground_state": {"method": "r²SCAN+U", "program": "dft", "energy_above_hull_meV_per_atom": 0, "magnetic_order": "antiferromagnetic"}, "notes_on_the_results": {"notes": ["They are fitted to E = −Σ J e·e over pairs of unit vectors, so a positive J favours parallel spins. There are 7 couplings, out to 8.8 Å, which take in those of longer bonds. Of the couplings, 1 is too small to tell from none, and taken as none. The fit misses the energies by 0.00 meV per spin, where those energies span 2.3 meV per spin.", "All of one atom's couplings add up to: Mo +2.33 meV. In such a sum each counts as positive where it favours this order. In the model, parallel spins lie 1.0 meV per spin above this order, with the structure held.", "In the model this order is stable against every small turn, so no spiral, canting or other order lies lower.", "The remaining notes are on the crystal's structure and ground state.", "The ground state's band edges weren't searched for again with spin–orbit coupling, so its gap with that may be too wide."]}, "run_times": {"this_property": ["r²SCAN+U single point, 14 runs (spin-polarised): from 22 s (68 atoms, 12 k-points) to 1.9 min (136 atoms, 9 k-points) on 16 vCPUs, summing to 11 min.", "UppASD, classical Heisenberg Monte Carlo temperature scan with the model's ground state and spin waves (4 spins and 18 couplings per cell, supercells of some thousands of spins): 14 s on 16 vCPUs (Intel Xeon).", "Together these used 3.1 vCPU-hours."]}}